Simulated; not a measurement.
{"formula": "Cs4SrPu3O12", "space_group": "Im-3m", "property": "relaxed structure and formation energy", "method": {"name": "r²SCAN", "program": "dft", "known_error": "On compounds of Pa to Cm in our tests, with or without rVV10, it missed over 50 measured formation enthalpies by 0.07 to 0.08 eV per atom and 147 volumes by 2.2% on average."}, "notes": ["A learned potential took the relaxation's first steps, and DFT finished it. No distortion of lower symmetry was looked for, except any that an order of spins or orbitals brings, so the crystal may be unstable against one.", "The values with spin–orbit coupling rest on a further run, with no atom moved and the spins started along c. All the others leave it out. With Pa to Cm we haven't tested the coupling's effect on the formation energy against measurement, and it can differ much between functionals and between programs.", "The hull is built from a list of measured and predicted phases of these elements, in the same method. Most of those were relaxed by a learned potential and then loosely by DFT, which in a few left the potential's cell as it was.", "In our tests the cohesive energies of Th to Cm missed by up to 1 eV per atom.", "The density takes Pu's mass number as 244.", "A label such as O1 counts that element's sites, in the structure's order.", "The formation energy is relative to bcc Cs, fcc Sr (ferromagnetic in r²SCAN, unlike the real metal; the moments lower that metal by about 8 meV per Sr atom), distorted δ-Pu (not its usual form, antiferromagnetic in r²SCAN, unlike the real metal) and O₂ molecules.", "Our list of phases has no other structure of this formula, so none was compared.", "A partly filled 5f shell has several states in r²SCAN, and a calculation can end in one that is up to 0.1 eV per atom above the lowest, with another gap and another ranking of the magnetic orders.", "The moments on plutonium are the spins alone, without the orbital moment, which opposes the spin and is usually as large or larger. The real moments on plutonium, and their order, may be quite different, or they may vanish.", "Plutonium has no stable isotope, so this crystal is radioactive.", "Its two gaps alone don't show whether spin–orbit coupling has inverted the bands.", "With spin–orbit coupling a gap in r²SCAN is usually too narrow, unless the bands are inverted, so it needn't be nearer the real one than the gap without.", "r²SCAN can choose the wrong magnetic order, or give one to a crystal that really has none."], "values": {"formation_energy_eV_per_atom": -2.59, "energy_above_hull_meV_per_atom": 34, "cohesive_energy_eV_per_atom": 5.01, "band_gap_eV": 0.37, "gap_is_direct": false, "least_direct_gap_eV": 0.54, "density_g_per_cm3": 7.42, "volume_Å3_per_atom": 17.27, "magnetic_order": "ferromagnetic", "kind_of_order_is_decided_in_this_method": true, "net_moment_μB_per_formula_unit": 6.0, "formation_energy_with_spin_orbit_eV_per_atom": -2.655, "band_gap_with_spin_orbit_eV": 0.12, "dimensions_of_bonding": 3, "is_polar": false, "nearest_neighbours_Å": {"Pu–O": 1.89, "Sr–O": 2.53, "Cs–O": 3.13}, "neighbours": {"Cs": "12 O (6 at 3.13 and 6 at 3.14 Å) [CsO₁₂ cuboctahedron]", "Sr": "6 O at 2.53 Å [SrO₆ octahedron]", "Pu": "6 O (2 at 1.89 and 4 at 2.21 Å, the nearest two 180° apart) [PuO₆ octahedron, uneven bonds]", "O1": "2 Pu at 2.21 Å (180° apart) and 4 Cs at 3.13 Å", "O2": "1 Pu at 1.89 Å, 1 Sr at 2.53 Å and 4 Cs at 3.14 Å"}, "shortest_distances_of_other_pairs_Å": {"Cs–Sr": 3.83, "Cs–Pu": 3.83}, "lowest_mixture_of_other_formulas": [{"formula": "Cs2PuO4", "space_group": "I4/mmm", "share_of_atoms": 0.7, "formation_energy_eV_per_atom": -2.454, "structure_is_from": "the Materials Project"}, {"formula": "SrPuO4", "space_group": "Pbcm", "share_of_atoms": 0.3, "formation_energy_eV_per_atom": -3.02, "structure_is_by_analogy": true}], "energy_above_that_mixture_meV_per_atom": 34}, "structure": {"cell": {"a": 8.84}, "sites": [["Cs", "8c", 0.25, 0.25, 0.25], ["Sr", "2a", 0, 0, 0], ["Pu", "6b", 0, 0.5, 0.5], ["O", "12d", 0.25, 0, 0.5], ["O", "12e", 0.2858, 0, 0]], "relaxed_in": "r²SCAN", "before_relaxation": {"source": "a calculated one from the Alexandria database", "space_group": "Im-3m", "cell": {"a": 8.918}, "sites": [["Cs", "8c", 0.25, 0.25, 0.25], ["Sr", "2a", 0, 0, 0], ["Pu", "6b", 0, 0.5, 0.5], ["O", "12d", 0.25, 0, 0.5], ["O", "12e", 0.2845, 0, 0]]}}, "notes_on_the_results": {"notes": ["Through its 6 O, Sr shares corners with 6 Pu. Through its 6 O, Pu shares corners with 2 Sr and 4 Pu (Pu–O–Pu 180°). That count leaves out Cs.", "The band gap is indirect, from P to H. Both edges of the gap belong to the majority spin. The least direct gap within one spin lies at a point near k = (0.5, 0.5, 0.29). r²SCAN puts the filled 5f levels of plutonium too high and the empty ones too low, so the real gap may be much wider than r²SCAN's, as it was by 1.5 to 2 eV in our tests of three dioxides. Here k is in the reciprocal axes of the conventional cell."]}, "run_times": {"relaxation_and_ground_state": ["The learned potential PET-OMat, first guess at the structure, which DFT may not use (20 atoms): 6 s on 4 vCPUs (AMD EPYC).", "r²SCAN single point, 5 runs (20 atoms): from 18 s (4×4×4 k-mesh, light settings) to 53 s (5×5×5 k-mesh, spin-polarised) on 4 vCPUs (Intel Xeon), summing to 2.9 min.", "r²SCAN single point, 14 runs (spin-polarised): from 23 s (40 atoms, 32 k-points, light settings) to 21 min (40 atoms, 128 k-points) on 16 vCPUs (Intel Xeon), summing to 46 min.", "r²SCAN relaxation (20 atoms, 4×4×4 k-mesh, spin-polarised, 5 steps): 38 s on 16 vCPUs (Intel Xeon).", "r²SCAN single point with band energies, 3 runs (20 atoms, spin-polarised): from 23 s (32 k-points, bands at 13 k-points) to 46 s (256 k-points, bands at 36 k-points) on 16 vCPUs (Intel Xeon), summing to 1.8 min.", "r²SCAN+SOC single point with band energies, 2 runs (20 atoms, 32 k-points): 4.2 min (bands at 13 k-points) and 13 min (with a search for the band edges over many further k-points) on 16 vCPUs (Intel Xeon).", "Together these used 18 vCPU-hours."]}}